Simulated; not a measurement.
{"formula": "Ba2ScNpO6", "space_group": "C2/m", "property": "magnetic ground state among collinear orders", "method": {"name": "r²SCAN", "program": "dft", "known_error": "On compounds of Ce, Yb and the actinides in our tests, it told rightly whether a magnet has a net moment or is an antiferromagnet in 29 of 41, and gave moments to 30 of 43 that have no magnetic order."}, "notes": ["The moments are spins alone, and a site's is that within a sphere whose radius is about 0.4 of its atom's shortest bond.", "A label such as O2 counts that element's sites, in the structure's order.", "The values with spin–orbit coupling rest on a further run, with no atom moved and the spins started along c. All the others leave it out. A small change in an actinide's spin doesn't show that the coupling matters little.", "A partly filled 5f shell has several states in r²SCAN, and a calculation can end in one that is up to 0.1 eV per atom above the lowest, with another gap and another ranking of the magnetic orders. An order of the 5f electrons can distort a crystal far more here than it really does: in our tests it strained a cubic one by 3.5%.", "The moments on neptunium are the spins alone, without the orbital moment, which opposes the spin and is usually as large or larger. The real moments on neptunium, and their order, may be quite different, or they may vanish.", "r²SCAN puts the filled 5f levels of neptunium too high and the empty ones too low, so the real gap may be much wider than r²SCAN's, as it was by 1.5 to 2 eV in our tests of three dioxides."], "caution": "Some of these results are doubtful; see the notes after them.", "values": {"magnetic_order": "ferromagnetic", "kind_of_order_is_decided_in_this_method": false, "net_moment_μB_per_formula_unit": 2.0, "magnetisation_T": 0.15, "site_moments_μB": {"Np": 1.8, "O2": -0.03, "O1": -0.03}, "with_spin_orbit": {"sizes_of_spin_moments_μB": {"Np": 1.67}, "net_spin_moment_μB_per_formula_unit": 1.88}, "without_it_on_the_same_k_points": {"sizes_of_spin_moments_μB": {"Np": 1.8}, "net_spin_moment_μB_per_formula_unit": 2.0}, "list_of_orders_from_another_structure_or_filling": [{"order": "spins opposed in half of the Np–Np pairs at 5.99 Å", "energy_meV_per_magnetic_atom": -101}, {"order": "parallel spins", "energy_meV_per_magnetic_atom": 0}, {"order": "spins opposed in 2/3 of the Np–Np pairs at 5.99 Å", "energy_meV_per_magnetic_atom": 0.8}, {"order": "no moments", "energy_meV_per_magnetic_atom": 411}]}, "structure": {"cell": {"a": 10.355, "b": 5.979, "c": 6.027, "beta": 125.21}, "sites": [["Ba", "4i", 0.2512, 0, 0.7531], ["Sc", "2a", 0, 0, 0], ["Np", "2d", 0, 0.5, 0.5], ["O", "4i", 0.2489, 0, 0.2856], ["O", "8j", 0.0204, 0.2494, 0.7726]], "relaxed_in": "r²SCAN", "starting_structure": "a calculated one from the Alexandria database"}, "ground_state": {"method": "r²SCAN", "program": "dft", "energy_above_hull_meV_per_atom": 0}, "notes_on_the_results": {"notes": ["By their coarse meshes of k-points, the list's energies can be several meV off.", "The crystal's relaxation began in space group I4/m with 10 atoms in the primitive cell, and didn't keep that symmetry.", "The magnetic order is undecided, since the lowest states are too close to rank with confidence. One of them has opposed spins and no net moment, and the values are for another.", "This is the lowest state found from five collinear starts. The list's distances and energies, per Np, are from rougher runs with fewer k-points, on the structure to which parallel spins first relaxed. With the two compared states relaxed and with the full k-points, the best other state lies within 0.1 meV per Np of it. The gap depends on the order: in r²SCAN and on the same k-points, another state, with opposed spins and no net moment, has a gap that is 0.17 eV wider.", "Parallel spins gain 120 meV per Np by a distortion that changes the crystal's symmetry, to which an opposed order led, and the comparison allows for that. Much of that gain may come from another filling of the f orbitals, and not from the atoms' moves.", "The list is from before parallel spins gained 120 meV per Np, so its differences hold much of that gain, and aren't couplings of the spins."]}}